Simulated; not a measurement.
{"film": "Cu", "face": "Cu(111)", "precursor": "Cu(hfac)(vtms)", "co_reactants": ["H2O"], "abbreviations": {"vtms": "vinyltrimethylsilane, SiC5H12", "Hhfac": "hexafluoroacetylacetone (enol), C5H2O2F6", "hfac": "hexafluoroacetylacetonate, C5HO2F6"}, "about": "A calculated cycle of thermal atomic layer deposition (ALD), in growth on one face of the film itself, so it says nothing of nucleation on another material. Its values are calculated, and use a measurement only where they say so. The precursor and the process may never have been tried, and volatility wasn't calculated. * marks an adsorbed species, (g) a gas and (s) a solid. Formulas show which atoms are joined, and no multiple bonds.", "caveat": "In rev-vdW-DF2's tests of this slab with Cl, CO and an adatom, a finer k-mesh than the energies' moved an energy of adsorption by up to 0.02 eV (1.4%), a wider cell (where the site was the same) by 0.03 eV (2.2%), and more held layers by 0.04 eV (3.0%), where the percentages are of those energies' mean size.", "series": ["Thermal ALD on Cu(111) with H2O, in which the metal's precursor changes", "Thermal ALD on Cu(111) from Cu(hfac)(vtms), in which the co-reactant changes", "Thermal ALD from Cu(hfac)(vtms) and H2O, in which the film or its face changes"], "method": {"slab": "The slab was cut from the crystal at rev-vdW-DF2's lattice (a = 3.608 Å), and is 6.2 Å thick, with its lowest 50% of atoms held.", "dft": "Plane-wave PAW DFT in our DFT code. Each adsorbed fragment and each step was calculated alone on a slab about 11 to 14 Å wide. Learned potentials proposed poses and paths, and rev-vdW-DF2 gave the structures and the adsorbates' harmonic vibrations. r²SCAN+rVV10, optB88-vdW and RPBE are single points on those. optB88-vdW is close kin to rev-vdW-DF2, so their agreement shows little. RPBE has no dispersion, and can leave a molecule unbound on those structures, which acts as a false barrier to its landing, so its kinetics means little for bulky precursors.", "network": "The steps were listed by rule: the loss of each ligand, the scissions of small fragments, chosen transfers of H and of ligands, and the ways to volatile products. A step outside that list may be faster. A metal complex or silane that any of our cycles doses is taken only in the pose in which it lands, even where a step makes it on the face. Some have a form that is lower by 0.2 to about 2 eV, so such a step can be far too slow. A larger ligand breaks down only by the one or two routes that a rough search with the learned potential PET-MAD found easiest, and takes H in one order. That choice matters: for one Ru precursor, adding other cycles' carbon fragments cut the growth 7 to 600 times, and the precursor's own deposition thousands of times.", "rates": "Harmonic transition-state theory, on the adsorbates' own modes less a saddle's lowest, with those under 50 cm⁻¹ raised to that, and ideal gases with their full entropy. There's no tunnelling, and equivalent paths count once. Diffusion and a molecule's landing in its adsorbed state are assumed to have no barrier. An atom joins or leaves a solid, with no barrier, as a bare adatom. On a flat face a lone one usually lies well above the solid, so the last ligand may leave more easily at a real step or island. A metal atom can also do so with one of the face's O, as at a kink, and in a further run with one halogen. Either can give etching, which may or may not be real. Where DFT's layers of a compound film's own elements, or of Al or Zn, gather into islands, atoms also pass straight between those and the solids, which can speed etching as well as growth, though a step's values are a lone adatom's. Other atoms first have to leave theirs.", "simulation": "Our own mean-field rate equations, with 15 sites a nm² and nothing fitted to measurements, ran from the clean face for up to 100 cycles. Residues can go on building up for thousands, so even a growth that isn't marked as still changing may later fall, or stop. By-products never return, one with a metal, Si or B but no C or H leaves no faster than its vapour pressure in that functional allows (where it isn't also a reactant, and the calculated solids and 100 Pa of O2 can make it up; RPBE's is often many powers of ten above the others', and can give false etching), and the face keeps its structure. In a cycle, residues stay on top and block the face, and a solid that their chemical potentials favour is only noted. The precursor was also run by itself, on the steps that all its cycles on this face share, and once more with its metal's carbides, nitrides, oxides and phosphides free to grow and one atomic layer of the film within reach. Any carbon of its own can also become graphite, with no barrier, in a third such run, and in no other. In those three its own O, and its N except on a nitride, are crowded as its other fragments are. No other solid has a surface of its own, so the model can miss the growth of an oxide that ends a real window. The cycles ended sooner only where they repeated exactly, or were very slow to integrate. Any others are marked as still changing if their deposit varied by over 5% plus 0.005 atoms a nm² in the last 30, unless they swing. A swing's mean can depend on the time steps. Bare foreign adatoms that are under 1e-20 a site name no solid, unless the face also holds islands of them, or bare carbon chains.", "crowding": "A fragment's binding weakens as in DFT's layers of it, or of one with the same two or more atoms other than H, and steeply beyond the densest, which a small cell can make too sharp for a large ligand. Any other, and NH3, is raised by the layer's spreading pressure times its van der Waals footprint, and if it's volatile by at most its binding. Any attraction in DFT's layers is left out, unless single atoms gather into islands. A gas with a calculated vapour pressure counts as volatile above 1e-4 Pa, a sharp switch that can itself start or stop the growth. Only this cycle's own layers lend their curves, so another cycle on this face may crowd the same fragment differently. A molecule that may lie on top of the layer takes almost no room, so one that evaporates slowly can pile up past a layer. A metal complex's saddle is raised as its reactants are, and any other by the mean of its two sides. There are no hydrogen bonds between unlike species, so NH3 and H2O are hindered too much. In 5678 of our rev-vdW-DF2 calculations of a fragment or a saddle in a layer of another, made after this rule was chosen, the mean rise was 0.52 eV, and 0.80 eV by this rule, whose mean error was 0.50 eV (77% of the rises' mean size). 40% of those layers were of O, CO, Cl or F, and 75% on pure metals. A full layer can jam, since a step's products need their whole size in it, which can give a false lack of growth. Growth can be very sensitive to those sizes: making one residue 7% smaller cut one cycle's a hundredfold, and giving fragments that differ only in H their own sizes, in place of one, moved some onsets by over 200 K, in several functionals alike. The model also assumes that H crowds only H, that bare metal atoms crowd only each other, that a co-reactant's own O, N, halogen, Si, B, Al or Zn species crowd only each other (but for O beside a halide or oxide precursor), and that all the rest crowd each other. In DFT's layers those groups do crowd each other. The assumption stands in for a real layer's defects and for reactions on top of it, so the groups' amounts can add up to more than a real face holds. One further run has a single group. Where a layer was calculated in two cells, and its lone fragment binds more strongly in the wider one than in the narrower, that gain is left out, as is any smaller repulsion."}, "checks_against_measurements": ["This model missed our pass mark against published processes (70% of each outcome right, and temperatures within 50 K, better than guessing their median and 75% in order). So did an earlier version, whose cases guided its changes. It ran at its own doses, on flat faces, and is fitted to no case, but wasn't built blind to any. Growth counted, self-limited or not, at any temperature that the paper tried, unless one foreign solid stayed favoured. The figures are rev-vdW-DF2's. Its new cases are too few for a pass. Of 6 processes that grew the metal, it grew it in 3, but all of those are just old cases with one more dose. In 6 that grew an oxide or a nitride, it grew no metal, but nothing else either. For 7 precursors, its temperatures of decomposition were a mean 219 K from the published ones (42% of the absolute temperature; +162 K with its sign), or 120 K (23%; +40 K) if their carbon can become graphite, against 85 K for guessing their median. Many of the published ones are only upper bounds, and one is disputed. On the old cases, which are no test of the changes, it grew the metal in 19 of the 24 that did (RPBE in 4, and rev-vdW-DF2 in 2 if every adsorbate crowds every other), and wrongly in 3 of the 11 that didn't. It was off by 78 K (16%; +58 K) in 18 lowest reported temperatures of growth, against 47 K for guessing, and by 267 K (50%; +255 K) in 8 of decomposition, or 126 K (24%; +37 K) with graphite, against 86 K. Temperatures outside 50 to 650 °C count as those ends, and without graphite 9 of the 15 precursors didn't decompose below 650 °C. Most of the processes that grew the metal burn the ligands of Ru, Rh or Ir, and none confirms the model's growth from a chloride, or of a silicide or an aluminide.", "The model also missed our pass mark on published processes for Co, Cu, Ni, Pt, W and four nitrides, with no silicide or aluminide among them. They were listed beforehand, but the model was then changed after runs on closely related cycles, and a few weren't calculated. In rev-vdW-DF2 it grew the metal in 13 of 15 that did (7 if every adsorbate crowds every other, and 4 in RPBE), though two of those were only a Cu precursor's own decomposition. The count stayed at 13 until more of nitrogen's steps were added, which made it 14, but that came after these results had been seen, so the gain is no test. It grew the metal in just 2 of 12 more that had been set aside as poorer tests. It grew a conducting nitride in 2 of 10 that did, and only from 450 °C. Of 28 that gave an oxide, another nitride or nothing, it wrongly grew the conductor in 11 (4 with that crowding), and nothing in 14. With O₂ or O₃ as the only co-reactant, all 12 processes of Co, Cu, Ni and W really gave oxides, but it gave the metal in 7. It was off by a mean 122 K (23% of the absolute temperature; +89 K with its sign) in 11 lowest reported temperatures of growth, most of all on the nitrides, against 79 K for guessing their median. In 11 temperatures of decomposition, many only bounds and none on Cu or Ni, it was off by 264 K (51%; +264 K), or 135 K (26%; +84 K) with graphite, against 66 K. Those figures count as 650 °C the 2 that didn't grow below that, and the 7 that didn't decompose (1 with graphite).", "Against the tabulated enthalpies of 26 whole reactions of 12 precursors (halides, carbonyls and RuO₄), for each molecule of precursor, the mean absolute error was 1.57 eV (47% of the mean size) in rev-vdW-DF2, 1.59 (47%) in r²SCAN+rVV10, 1.94 (57%) in optB88-vdW and 1.76 (52%) in RPBE. Every one was too far uphill in every method, so the methods' spread doesn't show this error. VASP repeated three of them in all but RPBE, and was a further 0.05 to 0.36 eV uphill (2% to 13% of the error). In rev-vdW-DF2, 93 differences between them of over 0.3 eV (5.1 on average) were 15% off, and 95% had the right sign. So rev-vdW-DF2 missed our pass mark (0.5 eV and 15%). For 3 that burn two precursors' ligands, the mean absolute error was 5.53 eV (8.9% of the mean size) in rev-vdW-DF2, 4.46 (7.1%) in r²SCAN+rVV10, 5.67 (9.1%) in optB88-vdW and 4.88 (7.8%) in RPBE. So rev-vdW-DF2 missed our pass mark (the same).", "Against 15 barriers of small molecules on Ru, Rh, Ir and NiAl, derived from measurements (three are those of functionals that match molecular beams, one of them RPBE), the mean absolute error was 0.41 eV (46% of the mean size) in rev-vdW-DF2, 0.50 (55%) in r²SCAN+rVV10, 0.35 (39%) in optB88-vdW and 0.16 (18%) in RPBE. On average rev-vdW-DF2 put the 7 from the gas 0.56 eV (77%) too low, the 5 splittings on the surface 0.29 eV (31%) too low and the 3 recombinations 0.28 eV (22%) too high. In rev-vdW-DF2, 29 differences between them of over 0.2 eV (0.87 on average) were 58% off, and 86% had the right sign. So rev-vdW-DF2 missed our pass mark (0.2 eV and 25%, with differences under 50% off and 85% right in sign). RPBE met it. Trends between faces are barely tested. No measured case had a halogen, a precursor or a large ligand, or was on Mo or a silicide.", "Against 9 binding energies of H, O and small molecules on Ru, Rh and Ir, derived from measurements, the mean absolute error was 0.33 eV (29% of the mean size) in rev-vdW-DF2, 0.49 (43%) in r²SCAN+rVV10, 0.33 (29%) in optB88-vdW and 0.29 (25%) in RPBE. In rev-vdW-DF2, all of them were too strong. RPBE's error is mostly that of NH₃ and two alkanes, which it binds too weakly or not at all. So rev-vdW-DF2 missed our pass mark (0.2 eV and 25%, with differences under 50% off and 85% right in sign). Trends between faces are barely tested. No measured case had a halogen, a precursor or a large ligand, or was on Mo or a compound."], "this_network": {"fragments": 82, "steps": {"with a saddle": 112, "with no saddle on their lowest proposed path": 1, "with an estimated top": 3, "dropped, since a fragment of theirs falls apart by itself": 1}, "layers": 14}, "how_steps_are_given": "All are for the bare face, and count from reactants that lie apart, so crowding changes them. A rate is the constant times each reactant's coverage, and a landing's is for one site at its dose's pressure. The lists of fastest steps rank only scissions, chosen transfers and desorption, and not additions or most other reverse steps, which may be faster.", "cycle": {"simulation": "rev-vdW-DF2's at 375 °C", "outcome": "self-limited growth, with solid C favoured", "its last cycle's balance for each Cu atom, to two figures, without traces but with side reactions, which an endless supply of gas can make huge": "1.1 Cu(hfac)(vtms)(g) + 3.4 H2O(g) → Cu(s) + 0.11 Cu(hfac)2(g) + 1.1 vtms(g) + 2.5 CO2(g) + 0.87 C2H2(g) + 0.11 CO(g) + 0.31 H2(g) + 5.2 HF(g)", "route": "One closed route along that cycle's net flows, for one unit of Cu. Others run beside it, so its net reaction needn't be the balance.", "net": {"reaction": "Cu(hfac)(vtms)(g) + 18/5 H2O(g) → Cu(s) + vtms(g) + 14/5 CO2(g) + 11/10 C2H2(g) + 6 HF(g)", "electronic energy, and free energy at 200, 300 and 400 °C with each gas at 1 bar, in eV": {"rev-vdW-DF2": [0.73, -4.21, -5.16, -6.1], "r²SCAN+rVV10": [1.35, -3.59, -4.53, -5.48], "optB88-vdW": [0.65, -4.29, -5.24, -6.18], "RPBE": [-0.8, -5.74, -6.68, -7.63]}, "by_other_methods": {"about": "Enthalpy at 298 K, partly from measurement. The gases and the solid's free atoms are in each method, in Gaussians, with rev-vdW-DF2's vibrations. It has no spin–orbit coupling, whose lowering of a heavy atom would put deposition further downhill. No rate or simulation uses it. Against the tabulated enthalpies of 12 reductions of gaseous halides and oxides by H₂, the mean absolute error was 0.46 eV (20% of the mean size) in ωB97M-V, 0.55 (23%) in ωB97M(2) and 0.35 (15%) in CCSD(T). So ωB97M-V missed our pass mark (0.5 eV and 15%). On the 26 reactions by which the slabs' methods were checked, the mean absolute error was 0.72 eV (21% of the mean size) in ωB97M-V, 0.85 (25%) in ωB97M(2) and 0.32 (9.4%) in CCSD(T). On the 3 that burn ligands, the mean absolute error was 1.68 eV (2.7% of the mean size) in ωB97M-V, 1.68 (2.7%) in ωB97M(2) and 0.32 (2.1%) in CCSD(T) (on the 1 that gave a value). No scored case had Rh or Ir.", "enthalpy_at_25_°C_eV": {"CCSD(T)": 0.26, "ωB97M-V": 0.39, "ωB97M(2)": 0.34}}}, "doses": [{"dose": "Cu(hfac)(vtms)", "sum": "Cu(hfac)(vtms)(g) → Cu(s) + 6/7 CF3C(O)CC(CF3)O* + vtms(g) + 1/14 C2H2(g) + 2/7 CCO* + 6/7 HF(g)", "steps": [{"step": "Cu(hfac)(vtms)(g) → Cu(hfac)(vtms)*", "rev-vdW-DF2": [-1.21, 0.0, 3.6, 3.6, 3.5], "r²SCAN+rVV10": [-1.69, 0.0, 3.6, 3.6, 3.5], "optB88-vdW": [-1.57, 0.0, 3.6, 3.6, 3.5], "RPBE": [0.81, 0.81, -10.1, -8.4, -7.2]}, {"step": "Cu(hfac)(vtms)* → Cu(vtms)* + hfac*", "rev-vdW-DF2": [0.3, 0.3, 10.7, 11.3, 11.7], "r²SCAN+rVV10": [0.18, 0.18, 11.9, 12.1, 12.2], "optB88-vdW": [0.41, 0.41, 9.4, 10.3, 10.9], "RPBE": [0.07, 0.07, 12.7, 12.7, 12.8], "bonds_at_the_saddle": "Cu–O 2.42 Å", "log10_prefactor": 13.9}, {"step": "hfac* → CF2C(O)CHC(CF3)O* + F*", "times": "1/7", "rev-vdW-DF2": [0.14, 0.92, 3.3, 4.9, 6.0], "r²SCAN+rVV10": [-0.16, 0.85, 4.0, 5.5, 6.5], "optB88-vdW": [0.12, 0.87, 3.8, 5.3, 6.4], "RPBE": [0.69, 1.33, -1.2, 1.2, 2.9], "bonds_at_the_saddle": "C–F 1.93 Å", "log10_prefactor": 13.0}, {"step": "hfac* → CF3C(O)CC(CF3)O* + H*", "times": "6/7", "rev-vdW-DF2": [0.37, 1.15, 1.7, 3.6, 4.9], "r²SCAN+rVV10": [0.22, 1.15, 1.8, 3.6, 4.9], "optB88-vdW": [0.46, 1.26, 0.6, 2.6, 4.1], "RPBE": [0.62, 1.3, 0.2, 2.3, 3.8], "bonds_at_the_saddle": "C–H 1.70 Å", "log10_prefactor": 13.7}, {"step": "CF2C(O)CHC(CF3)O* → CF2C(O)CHC(CF2)O* + F*", "times": "1/7", "rev-vdW-DF2": [0.28, 0.85, 4.4, 5.9, 7.0], "r²SCAN+rVV10": [-0.02, 0.84, 4.4, 5.9, 7.0], "optB88-vdW": [0.25, 0.81, 4.8, 6.2, 7.3], "RPBE": [0.7, 1.07, 2.0, 3.9, 5.3], "bonds_at_the_saddle": "C–F 1.96 Å", "log10_prefactor": 13.3}, {"step": "CF2C(O)CHC(CF2)O* → CF2C(O)CHC(CF)O* + F*", "times": "1/7", "rev-vdW-DF2": [0.34, 0.98, 3.4, 5.2, 6.4], "r²SCAN+rVV10": [0.24, 0.93, 4.0, 5.7, 6.8], "optB88-vdW": [0.33, 0.94, 3.9, 5.6, 6.8], "RPBE": [0.31, 1.06, 2.6, 4.5, 5.9], "bonds_at_the_saddle": "C–F 2.38 Å", "log10_prefactor": 13.8}, {"step": "CF2C(O)CHC(CF)O* → CC(O)CHC(CF2)O* + F*", "times": "1/7", "rev-vdW-DF2": [-0.28, 0.65, 7.1, 8.3, 9.1], "r²SCAN+rVV10": [-0.49, 0.6, 7.6, 8.7, 9.4], "optB88-vdW": [-0.3, 0.61, 7.5, 8.6, 9.4], "RPBE": [-0.17, 0.65, 7.1, 8.2, 9.1], "bonds_at_the_saddle": "C–F 2.14 Å", "log10_prefactor": 14.0}, {"step": "Cu(vtms)* → Cu* + vtms*", "note": "Its top is the highest of several saddles.", "rev-vdW-DF2": [0.73, 0.81, 4.4, 5.9, 7.0], "r²SCAN+rVV10": [0.72, 0.84, 4.2, 5.7, 6.8], "optB88-vdW": [0.73, 0.79, 4.7, 6.2, 7.2], "RPBE": [1.13, 1.13, 0.9, 3.1, 4.6], "bonds_at_the_saddle": "Cu–C 3.09 Å", "log10_prefactor": 13.1}, {"step": "CC(O)CHC(CF2)O* → CHC(CF2)O* + CCO*", "times": "1/7", "rev-vdW-DF2": [-0.22, 0.79, 5.4, 6.8, 7.9], "r²SCAN+rVV10": [-0.25, 0.73, 6.1, 7.4, 8.3], "optB88-vdW": [-0.23, 0.81, 5.2, 6.7, 7.7], "RPBE": [-0.57, 0.84, 4.9, 6.4, 7.5], "bonds_at_the_saddle": "C–C 2.06 Å", "log10_prefactor": 13.8}, {"step": "vtms* → vtms(g)", "rev-vdW-DF2": [0.59, 0.59, 11.5, 12.5, 13.1], "r²SCAN+rVV10": [0.9, 0.9, 8.2, 9.7, 10.8], "optB88-vdW": [0.66, 0.66, 10.7, 11.8, 12.6], "RPBE": [-0.61, 0.0, 13.0, 13.1, 13.1], "log10_prefactor": 17.7}, {"step": "CHC(CF2)O* → CHC(CF)O* + F*", "times": "1/7", "rev-vdW-DF2": [-0.01, 0.57, 7.7, 8.6, 9.3], "r²SCAN+rVV10": [-0.27, 0.47, 8.7, 9.5, 10.1], "optB88-vdW": [-0.01, 0.54, 8.0, 8.9, 9.5], "RPBE": [0.15, 0.67, 6.6, 7.8, 8.6], "bonds_at_the_saddle": "C–F 2.17 Å", "log10_prefactor": 13.7}, {"step": "CHC(CF)O* → CHC(C)O* + F*", "times": "1/7", "rev-vdW-DF2": [0.05, 0.92, 3.9, 5.6, 6.8], "r²SCAN+rVV10": [-0.2, 0.9, 4.1, 5.8, 6.9], "optB88-vdW": [0.03, 0.89, 4.3, 5.9, 7.0], "RPBE": [0.19, 1.0, 3.1, 4.9, 6.2], "bonds_at_the_saddle": "C–F 2.03 Å", "log10_prefactor": 13.7}, {"step": "CHC(C)O* → CCO* + CH*", "times": "1/7", "rev-vdW-DF2": [-0.78, 0.61, 7.2, 8.3, 9.1], "r²SCAN+rVV10": [-0.88, 0.66, 6.7, 7.9, 8.8], "optB88-vdW": [-0.84, 0.59, 7.4, 8.5, 9.3], "RPBE": [-0.88, 0.56, 7.8, 8.8, 9.5], "bonds_at_the_saddle": "C–C 1.91 Å", "log10_prefactor": 13.7}, {"step": "2 CH* → C2H2*", "times": "1/14", "rev-vdW-DF2": [-1.83, 0.25, 10.1, 10.6, 11.0], "r²SCAN+rVV10": [-1.86, 0.28, 9.8, 10.4, 10.7], "optB88-vdW": [-1.81, 0.26, 10.0, 10.5, 10.9], "RPBE": [-1.82, 0.3, 9.6, 10.2, 10.6], "bonds_at_the_saddle": "C–C 2.45 Å", "log10_prefactor": 12.9}, {"step": "C2H2* → C2H2(g)", "times": "1/14", "rev-vdW-DF2": [1.47, 1.47, 1.5, 4.2, 6.0], "r²SCAN+rVV10": [1.9, 1.9, -3.1, 0.4, 2.8], "optB88-vdW": [1.34, 1.34, 2.9, 5.3, 7.0], "RPBE": [0.75, 0.75, 9.2, 10.5, 11.4], "log10_prefactor": 17.1}, {"step": "F* + H* → HF*", "times": "6/7", "rev-vdW-DF2": [0.23, 1.08, 2.9, 4.8, 6.2], "r²SCAN+rVV10": [0.61, 1.38, -0.3, 2.2, 4.0], "optB88-vdW": [0.25, 1.1, 2.7, 4.7, 6.1], "RPBE": [-0.12, 0.96, 4.2, 5.9, 7.2], "bonds_at_the_saddle": "F–H 1.49 Å", "log10_prefactor": 14.4}, {"step": "HF* → HF(g)", "times": "6/7", "rev-vdW-DF2": [0.15, 0.15, 11.9, 12.1, 12.2], "r²SCAN+rVV10": [0.2, 0.2, 11.4, 11.6, 11.8], "optB88-vdW": [0.17, 0.17, 11.7, 11.9, 12.0], "RPBE": [0.02, 0.02, 13.0, 13.1, 13.1], "log10_prefactor": 13.4}, {"step": "Cu* → Cu(s)", "reaction_energy_eV": {"rev-vdW-DF2": -0.81, "r²SCAN+rVV10": -0.97, "optB88-vdW": -0.76, "RPBE": -0.7}}]}, {"dose": "H2O", "sum": "6/7 CF3C(O)CC(CF3)O* + 2/7 CCO* + 18/5 H2O(g) → 14/5 CO2(g) + 1.029 C2H2(g) + 36/7 HF(g)", "steps": [{"step": "CF3C(O)CC(CF3)O* → CF2C(O)CC(CF3)O* + F*", "times": "6/7", "rev-vdW-DF2": [0.59, 0.94, 3.6, 5.3, 6.5], "r²SCAN+rVV10": [0.36, 0.93, 3.6, 5.3, 6.5], "optB88-vdW": [0.58, 0.91, 3.9, 5.5, 6.7], "RPBE": [0.94, 1.16, 1.2, 3.3, 4.8], "bonds_at_the_saddle": "C–F 1.98 Å", "log10_prefactor": 13.5}, {"step": "CF2C(O)CC(CF3)O* → CF3C(O)CC(CF)O* + F*", "times": "6/7", "rev-vdW-DF2": [0.03, 0.8, 5.1, 6.5, 7.5], "r²SCAN+rVV10": [-0.21, 0.7, 6.1, 7.3, 8.2], "optB88-vdW": [0.0, 0.75, 5.6, 7.0, 7.9], "RPBE": [0.19, 0.92, 3.8, 5.4, 6.6], "bonds_at_the_saddle": "C–F 2.04 Å", "log10_prefactor": 13.5}, {"step": "CF3C(O)CC(CF)O* → CF2C(O)CC(CF)O* + F*", "times": "6/7", "rev-vdW-DF2": [0.55, 0.79, 4.9, 6.4, 7.4], "r²SCAN+rVV10": [0.44, 0.79, 5.0, 6.4, 7.4], "optB88-vdW": [0.51, 0.75, 5.4, 6.7, 7.7], "RPBE": [0.67, 0.93, 3.4, 5.1, 6.3], "bonds_at_the_saddle": "C–F 2.06 Å", "log10_prefactor": 13.3}, {"step": "CF2C(O)CC(CF)O* → CF2C(O)CCO* + CF*", "times": "6/7", "rev-vdW-DF2": [0.09, 0.93, 3.5, 5.2, 6.3], "r²SCAN+rVV10": [0.1, 0.83, 4.5, 6.0, 7.0], "optB88-vdW": [0.05, 0.95, 3.2, 4.9, 6.1], "RPBE": [-0.14, 1.17, 0.9, 3.0, 4.4], "bonds_at_the_saddle": "C–C 2.13 Å", "log10_prefactor": 13.3}, {"step": "CF2C(O)CCO* → CFC(O)CCO* + F*", "times": "6/7", "rev-vdW-DF2": [-0.16, 0.58, 7.0, 8.1, 8.8], "r²SCAN+rVV10": [-0.4, 0.51, 7.8, 8.8, 9.4], "optB88-vdW": [-0.17, 0.56, 7.3, 8.3, 9.0], "RPBE": [-0.02, 0.69, 5.9, 7.2, 8.1], "bonds_at_the_saddle": "C–F 2.15 Å", "log10_prefactor": 13.2}, {"step": "CFC(O)CCO* → CFCO* + CCO*", "times": "6/7", "rev-vdW-DF2": [0.15, 0.59, 7.2, 8.3, 9.0], "r²SCAN+rVV10": [-0.03, 0.57, 7.4, 8.4, 9.2], "optB88-vdW": [0.21, 0.58, 7.3, 8.3, 9.1], "RPBE": [0.16, 0.61, 7.0, 8.1, 8.9], "bonds_at_the_saddle": "C–C 2.25 Å", "log10_prefactor": 13.5}, {"step": "CFCO* → CCO* + F*", "times": "6/7", "rev-vdW-DF2": [-1.49, 0.33, 9.9, 10.5, 11.0], "r²SCAN+rVV10": [-1.73, 0.44, 8.7, 9.6, 10.2], "optB88-vdW": [-1.6, 0.22, 11.0, 11.5, 11.8], "RPBE": [-1.52, 0.25, 10.7, 11.2, 11.6], "bonds_at_the_saddle": "C–F 1.78 Å", "log10_prefactor": 13.4}, {"step": "H2O(g) → H2O*", "times": "18/5", "rev-vdW-DF2": [-0.31, 0.0, 5.3, 5.2, 5.2], "r²SCAN+rVV10": [-0.44, 0.0, 5.3, 5.2, 5.2], "optB88-vdW": [-0.32, 0.0, 5.3, 5.2, 5.2], "RPBE": [0.04, 0.04, 2.9, 3.2, 3.5]}, {"step": "CF* → C* + F*", "times": "6/7", "rev-vdW-DF2": [0.65, 1.73, -4.8, -1.6, 0.6], "r²SCAN+rVV10": [0.35, 1.66, -4.1, -1.0, 1.1], "optB88-vdW": [0.61, 1.7, -4.4, -1.3, 0.9], "RPBE": [0.87, 1.86, -6.2, -2.8, -0.4], "bonds_at_the_saddle": "C–F 2.08 Å", "log10_prefactor": 13.6}, {"step": "2 C* → C2*", "times": "1.829", "note": "Its top isn't a converged saddle, but is held where a learned potential's was.", "rev-vdW-DF2": [-3.13, 0.0, 13.0, 13.1, 13.1], "r²SCAN+rVV10": [-3.19, 0.0, 13.0, 13.1, 13.1], "optB88-vdW": [-3.19, 0.0, 13.0, 13.1, 13.1], "RPBE": [-3.19, 0.0, 13.0, 13.1, 13.1], "log10_prefactor": 13.1}, {"step": "CC(O)O* → CO2* + C*", "times": "14/5", "rev-vdW-DF2": [0.43, 0.76, 5.6, 7.0, 8.0], "r²SCAN+rVV10": [0.47, 0.78, 5.4, 6.9, 7.9], "optB88-vdW": [0.41, 0.75, 5.7, 7.1, 8.1], "RPBE": [0.1, 0.69, 6.3, 7.6, 8.5], "bonds_at_the_saddle": "C–C 2.13 Å", "log10_prefactor": 13.7}, {"step": "CO2* → CO2(g)", "times": "14/5", "rev-vdW-DF2": [0.14, 0.14, 12.6, 12.7, 12.8], "r²SCAN+rVV10": [0.21, 0.21, 11.9, 12.1, 12.2], "optB88-vdW": [0.19, 0.19, 12.1, 12.3, 12.4], "RPBE": [-0.08, 0.0, 13.0, 13.1, 13.1], "log10_prefactor": 14.0}, {"step": "CHCO* → CCO* + H*", "times": "2.057", "rev-vdW-DF2": [-0.02, 0.9, 4.8, 6.2, 7.2], "r²SCAN+rVV10": [-0.14, 0.87, 5.1, 6.5, 7.4], "optB88-vdW": [0.03, 0.99, 3.8, 5.4, 6.5], "RPBE": [0.02, 0.94, 4.3, 5.8, 6.9], "bonds_at_the_saddle": "C–H 1.68 Å", "log10_prefactor": 14.1}, {"step": "C2* + H* → CHC*", "times": "1.029", "rev-vdW-DF2": [-0.56, 0.89, 4.3, 5.9, 7.0], "r²SCAN+rVV10": [-0.42, 0.98, 3.3, 5.0, 6.3], "optB88-vdW": [-0.57, 0.93, 3.8, 5.5, 6.7], "RPBE": [-0.62, 0.89, 4.2, 5.8, 7.0], "bonds_at_the_saddle": "C–H 1.54 Å", "log10_prefactor": 13.7}, {"step": "CHC* + H* → C2H2*", "times": "1.029", "rev-vdW-DF2": [-0.64, 1.05, 2.6, 4.5, 5.8], "r²SCAN+rVV10": [-0.53, 1.17, 1.2, 3.4, 4.9], "optB88-vdW": [-0.65, 1.08, 2.2, 4.1, 5.5], "RPBE": [-0.69, 1.06, 2.5, 4.4, 5.7], "bonds_at_the_saddle": "C–H 1.59 Å", "log10_prefactor": 13.7}, {"step": "C2H2* → C2H2(g)", "times": "1.029", "values": "as above"}, {"step": "OH* + F* → HF* + O*", "times": "36/7", "rev-vdW-DF2": [0.8, 0.8, 6.6, 8.1, 9.0], "r²SCAN+rVV10": [1.12, 1.12, 3.2, 5.3, 6.8], "optB88-vdW": [0.83, 0.83, 6.3, 7.9, 8.8], "RPBE": [0.46, 0.47, 8.9, 9.6, 10.1], "bonds_at_the_saddle": "F–H 1.16 Å, H–O 1.22 Å", "log10_prefactor": 15.1}, {"step": "HF* → HF(g)", "times": "36/7", "values": "as above"}, {"step": "C2* + O* → CCO*", "times": "4/5", "rev-vdW-DF2": [-1.55, 1.54, -3.0, -0.2, 1.8], "r²SCAN+rVV10": [-1.17, 1.84, -6.2, -2.8, -0.4], "optB88-vdW": [-1.55, 1.54, -3.0, -0.2, 1.8], "RPBE": [-2.01, 1.5, -2.5, 0.2, 2.2], "bonds_at_the_saddle": "C–O 1.82 Å", "log10_prefactor": 13.4}, {"step": "CCO* + O* → CC(O)O*", "times": "14/5", "rev-vdW-DF2": [0.86, 1.18, 0.2, 2.4, 3.9], "r²SCAN+rVV10": [1.08, 1.3, -1.1, 1.3, 3.0], "optB88-vdW": [0.9, 1.21, -0.1, 2.1, 3.6], "RPBE": [0.78, 1.28, -0.9, 1.5, 3.1], "bonds_at_the_saddle": "C–O 1.79 Å", "log10_prefactor": 12.8}, {"step": "H2O* + O* → 2 OH*", "times": "18/5", "rev-vdW-DF2": [-0.55, 0.0, 13.0, 12.9, 12.7], "r²SCAN+rVV10": [-0.78, 0.0, 13.0, 13.1, 13.0], "optB88-vdW": [-0.56, 0.0, 13.0, 12.9, 12.6], "RPBE": [-0.26, 0.08, 11.7, 11.7, 11.6], "bonds_at_the_saddle": "O–H 1.38 Å, H–O 1.11 Å", "log10_prefactor": 12.9}, {"step": "CCO* + OH* → CHCO* + O*", "times": "2.057", "rev-vdW-DF2": [0.58, 1.09, 2.5, 4.3, 5.6], "r²SCAN+rVV10": [0.65, 1.18, 1.5, 3.5, 4.8], "optB88-vdW": [0.55, 1.11, 2.3, 4.1, 5.4], "RPBE": [0.56, 1.09, 2.5, 4.3, 5.6], "bonds_at_the_saddle": "C–H 1.34 Å, H–O 1.32 Å", "log10_prefactor": 13.9}]}]}, "competing_reactions": {"fastest_steps_of_each_reactant_and_ligand": {"Cu(hfac)(vtms)*": [{"step": "Cu(hfac)(vtms)* → Cu(vtms)* + hfac*", "values": "as above"}, {"step": "Cu(hfac)(vtms)* → Cu(hfac)(vtms)(g)", "rev-vdW-DF2": [1.21, 1.21, 5.1, 7.3, 8.7], "r²SCAN+rVV10": [1.69, 1.69, 0.1, 3.1, 5.2], "optB88-vdW": [1.57, 1.57, 1.3, 4.1, 6.0], "RPBE": [-0.81, 0.0, 13.0, 13.1, 13.1], "log10_prefactor": 17.9}, {"step": "Cu(hfac)(vtms)* + H* → Cu(vtms)* + Hhfac*", "note": "Its top is the highest of several saddles.", "rev-vdW-DF2": [0.4, 0.88, 4.7, 6.2, 7.3], "r²SCAN+rVV10": [0.72, 1.07, 2.7, 4.6, 5.9], "optB88-vdW": [0.51, 0.93, 4.1, 5.7, 6.9], "RPBE": [-0.31, 0.8, 5.5, 6.9, 7.9], "bonds_at_the_saddle": "Cu–O 2.01 Å, O–H 1.31 Å", "log10_prefactor": 14.0}], "H2O*": [{"step": "H2O* + O* → 2 OH*", "values": "as above"}, {"step": "H2O* → H2O(g)", "rev-vdW-DF2": [0.31, 0.31, 11.7, 12.1, 12.3], "r²SCAN+rVV10": [0.44, 0.44, 10.2, 10.8, 11.3], "optB88-vdW": [0.32, 0.32, 11.5, 11.9, 12.2], "RPBE": [-0.04, 0.0, 13.0, 13.1, 13.1], "log10_prefactor": 14.8}, {"step": "H2O* + F* → HF* + OH*", "rev-vdW-DF2": [0.24, 0.24, 10.7, 11.0, 11.3], "r²SCAN+rVV10": [0.34, 0.34, 9.7, 10.2, 10.6], "optB88-vdW": [0.27, 0.27, 10.4, 10.8, 11.1], "RPBE": [0.2, 0.2, 11.0, 11.3, 11.5], "bonds_at_the_saddle": "O–H 2.16 Å, H–F 0.94 Å", "log10_prefactor": 13.2}], "vtms*": [{"step": "vtms* → vtms(g)", "values": "as above"}, {"step": "vtms* → Si(CH3)3* + CH2CH*", "rev-vdW-DF2": [0.44, 0.88, 2.6, 4.2, 5.4], "r²SCAN+rVV10": [0.26, 0.8, 3.5, 5.0, 6.0], "optB88-vdW": [0.54, 0.97, 1.7, 3.5, 4.7], "RPBE": [0.67, 1.17, -0.5, 1.6, 3.2], "bonds_at_the_saddle": "C–Si 2.49 Å", "log10_prefactor": 12.0}, {"step": "vtms* → Si(CH3)2(CHCH2)* + CH3*", "rev-vdW-DF2": [0.35, 1.42, -2.9, -0.3, 1.5], "r²SCAN+rVV10": [0.13, 1.32, -1.9, 0.6, 2.3], "optB88-vdW": [0.47, 1.54, -4.2, -1.4, 0.6], "RPBE": [0.72, 1.84, -7.4, -4.0, -1.7], "bonds_at_the_saddle": "Si–C 2.25 Å", "log10_prefactor": 12.2}], "hfac*": [{"step": "hfac* + H2O* → Hhfac* + OH*", "rev-vdW-DF2": [0.11, 0.4, 7.5, 7.9, 8.2], "r²SCAN+rVV10": [0.26, 0.3, 8.4, 8.8, 9.0], "optB88-vdW": [0.12, 0.45, 6.9, 7.5, 7.9], "RPBE": [-0.07, 1.06, 0.4, 2.1, 3.3], "bonds_at_the_saddle": "O–H 1.32 Å, O–H 1.15 Å", "log10_prefactor": 11.4}, {"step": "hfac* → CF2C(O)CHC(CF3)O* + F*", "values": "as above"}, {"step": "hfac* → CF3C(O)CC(CF3)O* + H*", "values": "as above"}]}, "the_precursor_alone": {"gases_given_off_less_taken_up_per_nm2": {"Cu(hfac)(vtms)(g)": -3.3, "vtms(g)": 3.3, "HF(g)": 2.0, "Cu(hfac)2(g)": 0.3, "C2H2(g)": 0.24, "Hhfac(g)": 0.067, "H2(g)": 0.0099}, "left_on_each_nm2": {"CF3C(O)CC(CF3)O*": 2.1, "F*": 1.2, "CCO*": 1.1}, "one_of_its_routes": "Cu(hfac)(vtms)(g) → 1/2 Cu(s) + 1/2 Cu(hfac)2(g) + vtms(g)", "steps": [{"step": "Cu(hfac)(vtms)(g) → Cu(hfac)(vtms)*", "values": "as above"}, {"step": "Cu(hfac)(vtms)* → Cu(vtms)* + hfac*", "values": "as above"}, {"step": "Cu(vtms)* → Cu* + vtms*", "values": "as above"}, {"step": "Cu* + hfac* → Cu(hfac)*", "times": "1/2", "rev-vdW-DF2": [-0.62, 0.06, 11.7, 11.8, 11.9], "r²SCAN+rVV10": [-0.56, 0.12, 11.2, 11.4, 11.5], "optB88-vdW": [-0.59, 0.04, 12.0, 12.1, 12.1], "RPBE": [-1.07, 0.0, 12.4, 12.4, 12.4], "bonds_at_the_saddle": "Cu–O 3.89 Å", "log10_prefactor": 12.4}, {"step": "Cu(hfac)* + hfac* → Cu(hfac)2*", "times": "1/2", "rev-vdW-DF2": [-0.04, 0.06, 11.8, 11.9, 12.0], "r²SCAN+rVV10": [0.01, 0.12, 11.1, 11.3, 11.5], "optB88-vdW": [-0.16, 0.0, 13.0, 12.9, 12.8], "RPBE": [0.17, 0.21, 10.1, 10.5, 10.8], "bonds_at_the_saddle": "Cu–O 2.46 Å", "log10_prefactor": 12.4}, {"step": "Cu(hfac)2* → Cu(hfac)2(g)", "times": "1/2", "rev-vdW-DF2": [1.65, 1.65, 0.3, 3.3, 5.3], "r²SCAN+rVV10": [2.08, 2.08, -4.2, -0.5, 2.1], "optB88-vdW": [2.04, 2.04, -3.8, -0.1, 2.4], "RPBE": [-0.42, 0.0, 13.0, 13.1, 13.1], "log10_prefactor": 17.8}, {"step": "vtms* → vtms(g)", "values": "as above"}, {"step": "Cu* → Cu(s)", "times": "1/2", "values": "as above"}]}, "by_thermodynamics": {"Cu(hfac)(vtms)": {"reaction": "Cu(hfac)(vtms)(g) → SiO2(s) + Cu(s) + 33/4 C(s) + 7/4 CH4(g) + 6 HF(g)", "electronic energy, and free energy at 200, 300 and 400 °C with each gas at 1 bar, in eV": {"rev-vdW-DF2": [-8.85, -13.02, -13.82, -14.61], "r²SCAN+rVV10": [-8.83, -13.0, -13.8, -14.59], "optB88-vdW": [-8.92, -13.08, -13.89, -14.68], "RPBE": [-7.66, -11.83, -12.64, -13.43]}}, "H2O": "none"}, "decomposition_in_the_gas": {"method": "Single points in Gaussian bases in our DFT code, on PBE0-D3(BJ) structures, for the single steps that a search with the learned potential OrbMol-v2 found likeliest. Saddles have transition-state theory's rates, and bonds that break without one a ceiling, from rejoining at every collision. Surfaces, chains and routes of several steps aren't counted, and can be far faster. Against 5 measured rates of silanes' and aluminium alkyls' eliminations at high pressure, the rates were off by a mean factor of 18.1 in ωB97M-V, 19.8 in PBE0-D3(BJ) and 86.0 in r²SCAN-D4. So ωB97M-V missed our pass mark (tenfold, with differences under 50% off and 85% right in sign). No transition metal's rate was checked, nor the slowing at low pressure. These rates aren't in the simulation.", "Cu(hfac)(vtms)": {"fastest_at_400_°C": "Cu(hfac)(vtms) → Cu(hfac) + vtms", "log10 of a ceiling on the calculated channels' forward rate per second at 200, 300 and 400 °C": {"ωB97M-V": [1.1, 4.4, 6.4], "PBE0-D3(BJ)": [-0.4, 3.1, 5.6], "r²SCAN-D4": [-4.1, 0.1, 3.0], "ωB97M(2)": [-2.0, 1.8, 4.5], "CCSD(T)": [-1.2, 2.4, 5.0]}}, "H2O": {"fastest_at_400_°C": "H2O → OH + H", "log10 of a ceiling on the calculated channels' forward rate per second at 200, 300 and 400 °C": {"ωB97M-V": [-45.4, -36.0, -29.4], "PBE0-D3(BJ)": [-44.1, -35.0, -28.5], "r²SCAN-D4": [-44.1, -34.9, -28.5], "ωB97M(2)": [-45.7, -36.3, -29.6], "CCSD(T)": [-45.7, -36.3, -29.6]}}}}, "simulated_growth": {"RPBE": {"at_400_°C_where_the_cycles_give_no_growth": {"left_on_each_nm2": {}}}}, "one_simulated_cycle": {"about": "Only the largest amounts are given.", "doses": [{"dose": "Cu(hfac)(vtms)", "gases_given_off_less_taken_up": {"Cu(hfac)(vtms)(g)": -0.75, "vtms(g)": 0.75, "HF(g)": 0.44, "Cu(hfac)2(g)": 0.072, "C2H2(g)": 0.06, "Hhfac(g)": 0.013}, "left_after_its_purge": {"CCO*": 8.0, "CF3C(O)CC(CF3)O*": 0.45, "F*": 0.38, "C2*": 0.06}}, {"dose": "H2O", "gases_given_off_less_taken_up": {"HF(g)": 3.1, "H2O(g)": -2.3, "CO2(g)": 1.7, "C2H2(g)": 0.53, "H2(g)": 0.21, "CO(g)": 0.072}, "left_after_its_purge": {"CCO*": 7.7, "C2*": 0.062}}]}}